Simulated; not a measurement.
{"material": "amorphous P₂Zr₂O₉ on GaAs", "family": "amorphous insulators on silicon, germanium and other cubic channels", "design": {"channel": "GaAs", "host": "Zr", "guest": "P", "share": 0.5, "nitrogen": 0}, "what": "one periodic stack of amorphous P₂Zr₂O₉ and GaAs(001), with two interfaces", "formula": "Ga48Zr20As40O102P20", "method": "A stack is periodic, with two abrupt interfaces on GaAs(001), and has no native oxide, interlayer, hydrogen or fixed charge. Both of the channel's faces end in Ga. The insulator has just enough extra anions to take the electrons of the faces' cut bonds. The insulator was melted and quenched between the faces by the learned potential PET-MAD, with every mass set to 25 u, under restraints that keep the channel whole, its back bonds free of anions, the anions apart and the film unpolarised. Then r²SCAN relaxed it for up to about eight steps at one k-point, with the channel's inner planes held, and lined up the two sides by the potentials at their atoms. The insulator's edges are medians over 6 cells of the glass alone, which PET-MAD quenched and r²SCAN relaxed. They are from PBE0 with 1/ε∞ of exact exchange, in one snapshot of PET-MAD's zero-point and 300 K vibrations. The channel's edges are HSE06's at r²SCAN's lattice, with the valence edge raised as spin–orbit coupling raises r²SCAN's. The code is our DFT code, but for the channel's lattice and spin–orbit shift and the glass's ε∞, which are VASP's.", "check_against_measurements": {"summary": "This method failed its check, against internal photoemission from one group on 12 channels and photoemission from seven groups on silicon. Between channels, a change in the insulator's conduction edge over the channel's valence edge was 0.68 eV off (root mean square), where 0.5 was allowed and predicting no change gives 0.70. A change of insulator was 0.69 eV off for electrons, against 0.64, and 0.87 for holes, against 0.92. Without silica, both were about twice as far off as predicting no change. Against internal photoemission, the conduction edges of insulators other than silica lay 0.5 eV too low on silicon, on average, and 0.5 eV too high on germanium. Barriers for holes were 0.7 eV too high on average, and Al₂O₃'s and HfO₂'s on silicon 0.9 to 2.3 eV too high. Nine of the alloy channels weren't compared, SiGe among them. The channel's gap, which the barrier for electrons subtracts, is unchecked, as are the density, the permittivity and the bonds.", "properties": {}}, "caveats": ["The potential feels no long-range field, and it sets where the ions near the interface end up, and so the interface's dipole. Melting eight pairs again in r²SCAN moved their mean barriers by up to 0.7 eV, and the standard errors leave that out.", "A stack has a gap if r²SCAN gives it over 0.3 eV at its one k-point. The others are averaged in, and the mean is unsound if they are the majority.", "By our own rule, a cell is partly crystallised if its cations' strongest Bragg peak is over half a perfect crystal's. Glassy ones have 0.15 to 0.4 of it, and some lie between.", "The hybrid's gaps of these glasses can miss those of real films by about 2 eV either way. Silica's is 9.9 eV against a measured 8.9 (Afanas'ev and Stesmans, 2000)."], "this_stack": {"electron_barrier_ev": 3.053, "hole_barrier_ev": 3.328, "r2scan_gap_at_one_k_point_ev": 0.077}, "mean_of_all_stacks": {"electron_barrier_ev": 2.627, "hole_barrier_ev": 3.757, "percent_with_a_gap": 70.0}, "partly_crystallised": false, "strongest_bragg_peak_of_the_cations": 0.184, "mean_atom_of_the_channel_faces": {"bonds_to_insulator_anions": 2.125, "bonds_to_insulator_cations": 0.0, "bonds_along_the_face": 0.0, "share_with_under_four_bonds": 0.0}, "largest_force_left_ev_angstrom": 0.048, "quench_ps": 13.8, "structure_from_learned_potential": {"lattice_angstrom": [[11.336, 0.0, 0.0], [0.0, 11.336, 0.0], [0.0, 0.0, 31.688]], "sites_fractional": [["Ga", 0.0002, 0.0048, 0.4371], ["Ga", 0.2, 0.2097, 0.4428], ["Ga", 0.0034, 0.4908, 0.4427], ["Ga", 0.2908, 0.7939, 0.4498], ["Ga", 0.5024, 0.0003, 0.4483], ["Ga", 0.7105, 0.221, 0.4515], ["Ga", 0.4544, 0.4965, 0.4476], ["Ga", 0.7926, 0.7849, 0.4502], ["As", 0.1229, 0.3679, 0.3979], ["As", 0.3725, 0.1259, 0.4044], ["As", 0.135, 0.8748, 0.4012], ["As", 0.3578, 0.63, 0.3992], ["As", 0.6109, 0.3775, 0.4093], ["As", 0.856, 0.1291, 0.4013], ["As", 0.6316, 0.8714, 0.406], ["As", 0.8814, 0.6318, 0.404], ["Ga", 0.9913, 0.2467, 0.3573], ["Ga", 0.2537, 0.0018, 0.3574], ["Ga", 0.0055, 0.7509, 0.3579], ["Ga", 0.2457, 0.4983, 0.3557], ["Ga", 0.4967, 0.2525, 0.3597], ["Ga", 0.7444, 0.9964, 0.3577], ["Ga", 0.5017, 0.7457, 0.3595], ["Ga", 0.748, 0.5014, 0.3614], ["As", 0.125, 0.125, 0.313], ["As", 0.375, 0.375, 0.313], ["As", 0.125, 0.625, 0.313], ["As", 0.375, 0.875, 0.313], ["As", 0.625, 0.125, 0.313], ["As", 0.875, 0.375, 0.313], ["As", 0.625, 0.625, 0.313], ["As", 0.875, 0.875, 0.313], ["Ga", 0.0, 0.0, 0.2683], ["Ga", 0.25, 0.25, 0.2683], ["Ga", 0.0, 0.5, 0.2683], ["Ga", 0.25, 0.75, 0.2683], ["Ga", 0.5, 0.0, 0.2683], ["Ga", 0.75, 0.25, 0.2683], ["Ga", 0.5, 0.5, 0.2683], ["Ga", 0.75, 0.75, 0.2683], ["As", 0.125, 0.375, 0.2236], ["As", 0.375, 0.125, 0.2236], ["As", 0.125, 0.875, 0.2236], ["As", 0.375, 0.625, 0.2236], ["As", 0.625, 0.375, 0.2236], ["As", 0.875, 0.125, 0.2236], ["As", 0.625, 0.875, 0.2236], ["As", 0.875, 0.625, 0.2236], ["Ga", 0.0, 0.25, 0.1789], ["Ga", 0.25, 0.0, 0.1789], ["Ga", 0.0, 0.75, 0.1789], ["Ga", 0.25, 0.5, 0.1789], ["Ga", 0.5, 0.25, 0.1789], ["Ga", 0.75, 0.0, 0.1789], ["Ga", 0.5, 0.75, 0.1789], ["Ga", 0.75, 0.5, 0.1789], ["As", 0.125, 0.125, 0.1342], ["As", 0.375, 0.375, 0.1342], ["As", 0.125, 0.625, 0.1342], ["As", 0.375, 0.875, 0.1342], ["As", 0.625, 0.125, 0.1342], ["As", 0.875, 0.375, 0.1342], ["As", 0.625, 0.625, 0.1342], ["As", 0.875, 0.875, 0.1342], ["Ga", 0.0067, 0.9923, 0.09], ["Ga", 0.2471, 0.253, 0.0903], ["Ga", 0.0, 0.5015, 0.0882], ["Ga", 0.2493, 0.7553, 0.0882], ["Ga", 0.4999, 0.0001, 0.086], ["Ga", 0.746, 0.2515, 0.0904], ["Ga", 0.5024, 0.5, 0.0917], ["Ga", 0.7402, 0.7575, 0.0843], ["As", 0.1346, 0.3827, 0.044], ["As", 0.366, 0.1314, 0.0445], ["As", 0.1383, 0.8915, 0.0406], ["As", 0.382, 0.6293, 0.0486], ["As", 0.6402, 0.3946, 0.0503], ["As", 0.88, 0.1212, 0.0511], ["As", 0.6242, 0.8912, 0.0335], ["As", 0.8758, 0.6273, 0.0408], ["Ga", 0.9992, 0.2541, 0.0081], ["Ga", 0.2269, 0.0654, 0.9887], ["Ga", 0.0358, 0.7301, 0.0052], ["Ga", 0.2746, 0.4997, 0.9994], ["Ga", 0.4996, 0.2731, 0.0138], ["Ga", 0.7958, 0.0112, 0.992], ["Ga", 0.4747, 0.7633, 0.9961], ["Ga", 0.8133, 0.4866, 0.987], ["O", 0.8526, 0.7377, 0.6643], ["O", 0.1937, 0.5669, 0.5543], ["O", 0.5501, 0.6653, 0.9588], ["O", 0.5284, 0.2717, 0.5926], ["O", 0.0414, 0.6929, 0.5174], ["O", 0.8064, 0.7337, 0.5049], ["P", 0.4936, 0.3324, 0.6332], ["P", 0.3309, 0.3222, 0.5186], ["Zr", 0.5336, 0.6338, 0.8506], ["O", 0.4978, 0.5589, 0.7959], ["O", 0.3909, 0.0459, 0.7035], ["O", 0.4288, 0.8445, 0.6352], ["O", 0.0748, 0.1277, 0.4594], ["Zr", 0.7385, 0.6565, 0.5587], ["O", 0.1523, 0.6255, 0.9868], ["O", 0.0819, 0.1388, 0.9754], ["O", 0.0728, 0.1118, 0.6812], ["P", 0.948, 0.863, 0.9275], ["O", 0.8647, 0.8774, 0.9661], ["P", 0.2795, 0.7947, 0.8458], ["O", 0.0474, 0.7788, 0.945], ["O", 0.0072, 0.3194, 0.7271], ["P", 0.0872, 0.3155, 0.7651], ["O", 0.2207, 0.2614, 0.4985], ["O", 0.0049, 0.9764, 0.9134], ["Zr", 0.0057, 0.1641, 0.9132], ["O", 0.3348, 0.0457, 0.7919], ["O", 0.6816, 0.4426, 0.9535], ["O", 0.6976, 0.9919, 0.7551], ["O", 0.9493, 0.1649, 0.6048], ["O", 0.285, 0.523, 0.8187], ["O", 0.2996, 0.9111, 0.5615], ["O", 0.3494, 0.533, 0.742], ["O", 0.858, 0.3276, 0.9896], ["O", 0.7067, 0.779, 0.7789], ["O", 0.8427, 0.9417, 0.8213], ["P", 0.0608, 0.9862, 0.7005], ["O", 0.6649, 0.8448, 0.7032], ["P", 0.1512, 0.6176, 0.5126], ["O", 0.0668, 0.3423, 0.9387], ["O", 0.8842, 0.7501, 0.5797], ["O", 0.2012, 0.4939, 0.6838], ["Zr", 0.9948, 0.7618, 0.6316], ["O", 0.116, 0.5135, 0.4835], ["P", 0.801, 0.0476, 0.8449], ["O", 0.6982, 0.6719, 0.8566], ["O", 0.8843, 0.4013, 0.467], ["O", 0.3663, 0.4307, 0.4924], ["O", 0.5938, 0.7705, 0.5259], ["O", 0.1879, 0.7038, 0.8648], ["P", 0.3911, 0.7376, 0.663], ["O", 0.5365, 0.0098, 0.5595], ["O", 0.4117, 0.3904, 0.9852], ["O", 0.3257, 0.7857, 0.7014], ["O", 0.6082, 0.1087, 0.4777], ["O", 0.1575, 0.966, 0.7335], ["Zr", 0.9519, 0.8442, 0.529], ["O", 0.044, 0.4898, 0.8794], ["O", 0.82, 0.4838, 0.5382], ["P", 0.2197, 0.5061, 0.7298], ["P", 0.5164, 0.6565, 0.5216], ["O", 0.0458, 0.3948, 0.8006], ["P", 0.4801, 0.1462, 0.7012], ["O", 0.6873, 0.1142, 0.8245], ["O", 0.9057, 0.9, 0.4667], ["O", 0.5091, 0.4983, 0.885], ["P", 0.9796, 0.4247, 0.9157], ["O", 0.8334, 0.1194, 0.9487], ["O", 0.9589, 0.3107, 0.5336], ["Zr", 0.7296, 0.264, 0.9442], ["Zr", 0.6812, 0.701, 0.6618], ["O", 0.0737, 0.6101, 0.627], ["Zr", 0.771, 0.0289, 0.696], ["P", 0.1725, 0.9489, 0.5562], ["Zr", 0.5894, 0.1631, 0.5444], ["O", 0.3983, 0.8956, 0.4709], ["O", 0.8876, 0.8003, 0.891], ["O", 0.2751, 0.7987, 0.7981], ["P", 0.8474, 0.0758, 0.5933], ["O", 0.4341, 0.2366, 0.5185], ["O", 0.0762, 0.8913, 0.6665], ["Zr", 0.102, 0.2496, 0.5654], ["O", 0.1413, 0.1528, 0.8781], ["P", 0.7286, 0.4565, 0.6534], ["Zr", 0.216, 0.5163, 0.6172], ["Zr", 0.4735, 0.8508, 0.5743], ["Zr", 0.1003, 0.5596, 0.8233], ["Zr", 0.9729, 0.2593, 0.6656], ["O", 0.8415, 0.3876, 0.6494], ["O", 0.2469, 0.6913, 0.4915], ["O", 0.9229, 0.5218, 0.9427], ["O", 0.47, 0.2202, 0.7415], ["O", 0.3115, 0.6605, 0.635], ["O", 0.4054, 0.429, 0.6299], ["O", 0.8342, 0.1835, 0.6887], ["O", 0.2121, 0.3709, 0.7479], ["O", 0.935, 0.9746, 0.7186], ["O", 0.2745, 0.346, 0.5622], ["O", 0.1328, 0.5775, 0.7551], ["O", 0.8869, 0.3312, 0.9004], ["O", 0.894, 0.1322, 0.8575], ["O", 0.3401, 0.8039, 0.9645], ["P", 0.6408, 0.8697, 0.7515], ["O", 0.4124, 0.6874, 0.5499], ["O", 0.307, 0.0727, 0.9396], ["O", 0.9607, 0.6613, 0.8144], ["O", 0.4961, 0.0445, 0.8664], ["O", 0.8856, 0.0017, 0.5554], ["O", 0.7459, 0.2844, 0.5071], ["O", 0.3212, 0.555, 0.9428], ["O", 0.6051, 0.1994, 0.9781], ["O", 0.4946, 0.6365, 0.4746], ["O", 0.253, 0.9111, 0.8676], ["O", 0.6166, 0.369, 0.6543], ["O", 0.5917, 0.5549, 0.5381], ["Zr", 0.3023, 0.0861, 0.8784], ["O", 0.4392, 0.2355, 0.664], ["O", 0.7397, 0.149, 0.5807], ["P", 0.3878, 0.4752, 0.7902], ["O", 0.7144, 0.0089, 0.8839], ["O", 0.162, 0.0821, 0.5682], ["Zr", 0.328, 0.2158, 0.7858], ["O", 0.502, 0.6699, 0.6755], ["O", 0.0844, 0.8723, 0.5825], ["O", 0.1192, 0.93, 0.5119], ["O", 0.6389, 0.7584, 0.6031], ["O", 0.6016, 0.1064, 0.6878], ["O", 0.6245, 0.2178, 0.8908], ["Zr", 0.2312, 0.7026, 0.9359], ["P", 0.613, 0.1017, 0.8682], ["O", 0.1021, 0.3401, 0.6184], ["O", 0.3524, 0.232, 0.8445], ["O", 0.5089, 0.868, 0.7604], ["P", 0.8522, 0.3752, 0.5136], ["O", 0.4008, 0.7514, 0.8627], ["O", 0.8194, 0.9974, 0.6317], ["Zr", 0.8272, 0.7585, 0.8304], ["Zr", 0.3284, 0.9174, 0.748], ["Zr", 0.5095, 0.5045, 0.9467], ["O", 0.1378, 0.1991, 0.7794], ["O", 0.7152, 0.5343, 0.6921], ["O", 0.715, 0.5453, 0.6165]]}, "structure_after_r2scan": {"lattice_angstrom": [[11.336, 0.0, 0.0], [0.0, 11.336, 0.0], [0.0, 0.0, 31.688]], "sites_fractional": [["Ga", 0.9969, 0.9982, 0.44], ["Ga", 0.1952, 0.2033, 0.4445], ["Ga", 1.0, 0.4823, 0.4437], ["Ga", 0.2878, 0.7861, 0.4506], ["Ga", 0.4977, 0.9931, 0.4491], ["Ga", 0.7054, 0.2136, 0.4524], ["Ga", 0.4505, 0.489, 0.4484], ["Ga", 0.7895, 0.7769, 0.4514], ["As", 0.1211, 0.3622, 0.3986], ["As", 0.369, 0.1226, 0.4055], ["As", 0.1326, 0.8705, 0.4022], ["As", 0.358, 0.6258, 0.399], ["As", 0.6084, 0.3725, 0.4099], ["As", 0.8543, 0.1253, 0.4027], ["As", 0.6301, 0.867, 0.4063], ["As", 0.8807, 0.6264, 0.4048], ["Ga", 0.9885, 0.2429, 0.3577], ["Ga", 0.251, 0.999, 0.3582], ["Ga", 0.0032, 0.7482, 0.3585], ["Ga", 0.2431, 0.4947, 0.3562], ["Ga", 0.4944, 0.2492, 0.3602], ["Ga", 0.7431, 0.9938, 0.3583], ["Ga", 0.5005, 0.7446, 0.3598], ["Ga", 0.7461, 0.4982, 0.3621], ["As", 0.125, 0.125, 0.313], ["As", 0.375, 0.375, 0.313], ["As", 0.125, 0.625, 0.313], ["As", 0.375, 0.875, 0.313], ["As", 0.625, 0.125, 0.313], ["As", 0.875, 0.375, 0.313], ["As", 0.625, 0.625, 0.313], ["As", 0.875, 0.875, 0.313], ["Ga", 0.0, 0.0, 0.2683], ["Ga", 0.25, 0.25, 0.2683], ["Ga", 0.0, 0.5, 0.2683], ["Ga", 0.25, 0.75, 0.2683], ["Ga", 0.5, 0.0, 0.2683], ["Ga", 0.75, 0.25, 0.2683], ["Ga", 0.5, 0.5, 0.2683], ["Ga", 0.75, 0.75, 0.2683], ["As", 0.125, 0.375, 0.2236], ["As", 0.375, 0.125, 0.2236], ["As", 0.125, 0.875, 0.2236], ["As", 0.375, 0.625, 0.2236], ["As", 0.625, 0.375, 0.2236], ["As", 0.875, 0.125, 0.2236], ["As", 0.625, 0.875, 0.2236], ["As", 0.875, 0.625, 0.2236], ["Ga", 0.0, 0.25, 0.1789], ["Ga", 0.25, 0.0, 0.1789], ["Ga", 0.0, 0.75, 0.1789], ["Ga", 0.25, 0.5, 0.1789], ["Ga", 0.5, 0.25, 0.1789], ["Ga", 0.75, 0.0, 0.1789], ["Ga", 0.5, 0.75, 0.1789], ["Ga", 0.75, 0.5, 0.1789], ["As", 0.125, 0.125, 0.1342], ["As", 0.375, 0.375, 0.1342], ["As", 0.125, 0.625, 0.1342], ["As", 0.375, 0.875, 0.1342], ["As", 0.625, 0.125, 0.1342], ["As", 0.875, 0.375, 0.1342], ["As", 0.625, 0.625, 0.1342], ["As", 0.875, 0.875, 0.1342], ["Ga", 0.0093, 0.9897, 0.0901], ["Ga", 0.2498, 0.2509, 0.0897], ["Ga", 0.0031, 0.4987, 0.0875], ["Ga", 0.2514, 0.753, 0.0886], ["Ga", 0.5021, 0.9993, 0.0856], ["Ga", 0.7481, 0.2502, 0.0905], ["Ga", 0.5049, 0.4979, 0.0919], ["Ga", 0.7428, 0.756, 0.0839], ["As", 0.14, 0.3814, 0.043], ["As", 0.3716, 0.1319, 0.0434], ["As", 0.1419, 0.8888, 0.0404], ["As", 0.3847, 0.627, 0.0492], ["As", 0.645, 0.3953, 0.0499], ["As", 0.882, 0.1196, 0.0513], ["As", 0.6293, 0.8903, 0.0338], ["As", 0.8785, 0.6228, 0.0398], ["Ga", 0.004, 0.2497, 0.0083], ["Ga", 0.2314, 0.0605, 0.9884], ["Ga", 0.0446, 0.7218, 0.0063], ["Ga", 0.2859, 0.497, 0.9978], ["Ga", 0.5064, 0.2739, 0.0118], ["Ga", 0.8013, 0.0098, 0.9916], ["Ga", 0.4819, 0.7594, 0.9978], ["Ga", 0.8213, 0.4837, 0.9842], ["O", 0.8513, 0.719, 0.6651], ["O", 0.1923, 0.5588, 0.5545], ["O", 0.5633, 0.6599, 0.9631], ["O", 0.5219, 0.2421, 0.5965], ["O", 0.0386, 0.6789, 0.5159], ["O", 0.8039, 0.7213, 0.5058], ["P", 0.4926, 0.3135, 0.6352], ["P", 0.3291, 0.3155, 0.52], ["Zr", 0.567, 0.629, 0.8375], ["O", 0.5163, 0.525, 0.7904], ["O", 0.3778, 0.0357, 0.705], ["O", 0.4267, 0.8304, 0.6369], ["O", 0.0745, 0.1178, 0.4634], ["Zr", 0.7374, 0.6415, 0.5594], ["O", 0.162, 0.6212, 0.9867], ["O", 0.0877, 0.1364, 0.9753], ["O", 0.0675, 0.0907, 0.6815], ["P", 0.9549, 0.8584, 0.9291], ["O", 0.87, 0.8739, 0.967], ["P", 0.2998, 0.7759, 0.8447], ["O", 0.0542, 0.7748, 0.9465], ["O", 0.0097, 0.3008, 0.7271], ["P", 0.09, 0.2998, 0.7651], ["O", 0.2194, 0.2522, 0.5006], ["O", 0.0121, 0.9706, 0.9146], ["Zr", 0.0137, 0.1593, 0.9126], ["O", 0.3278, 0.0285, 0.7958], ["O", 0.6885, 0.438, 0.9516], ["O", 0.6931, 0.9739, 0.7569], ["O", 0.9447, 0.1465, 0.6056], ["O", 0.3008, 0.5042, 0.815], ["O", 0.2971, 0.8949, 0.5634], ["O", 0.3614, 0.5024, 0.7383], ["O", 0.8659, 0.3251, 0.9886], ["O", 0.6823, 0.7668, 0.789], ["O", 0.8474, 0.9306, 0.8213], ["P", 0.0541, 0.9664, 0.7012], ["O", 0.6691, 0.8152, 0.7093], ["P", 0.1494, 0.6043, 0.5122], ["O", 0.0778, 0.3374, 0.9351], ["O", 0.884, 0.732, 0.5804], ["O", 0.2085, 0.4647, 0.6817], ["Zr", 0.9939, 0.7402, 0.6323], ["O", 0.1135, 0.497, 0.4849], ["P", 0.8075, 0.0369, 0.8451], ["O", 0.7345, 0.636, 0.8535], ["O", 0.8806, 0.392, 0.4677], ["O", 0.3624, 0.4239, 0.4935], ["O", 0.5932, 0.7573, 0.5278], ["O", 0.2196, 0.6785, 0.8657], ["P", 0.3887, 0.7233, 0.6645], ["O", 0.5331, 0.9936, 0.5587], ["O", 0.4229, 0.3913, 0.9824], ["O", 0.3207, 0.7708, 0.7025], ["O", 0.6042, 0.1004, 0.4783], ["O", 0.1486, 0.9486, 0.7351], ["Zr", 0.9503, 0.8289, 0.5295], ["O", 0.0507, 0.4848, 0.8764], ["O", 0.8186, 0.4719, 0.5393], ["P", 0.2297, 0.481, 0.7274], ["P", 0.5154, 0.6443, 0.5224], ["O", 0.0529, 0.3862, 0.7991], ["P", 0.4758, 0.1276, 0.7031], ["O", 0.6939, 0.1042, 0.8251], ["O", 0.9017, 0.8916, 0.4684], ["O", 0.5235, 0.5188, 0.8803], ["P", 0.9886, 0.4193, 0.913], ["O", 0.8421, 0.1165, 0.9485], ["O", 0.9546, 0.2973, 0.5342], ["Zr", 0.7366, 0.2602, 0.9432], ["Zr", 0.6793, 0.6808, 0.6637], ["O", 0.0748, 0.5887, 0.6282], ["Zr", 0.766, 0.0108, 0.697], ["P", 0.1703, 0.9327, 0.5574], ["Zr", 0.5856, 0.1482, 0.545], ["O", 0.3951, 0.8875, 0.472], ["O", 0.8947, 0.7938, 0.8927], ["O", 0.2665, 0.7868, 0.7985], ["P", 0.8427, 0.0587, 0.5939], ["O", 0.4332, 0.2314, 0.5202], ["O", 0.0711, 0.8696, 0.6681], ["Zr", 0.0994, 0.2338, 0.5648], ["O", 0.1473, 0.1345, 0.8771], ["P", 0.7279, 0.4379, 0.654], ["Zr", 0.2186, 0.4995, 0.6162], ["Zr", 0.4716, 0.8361, 0.5758], ["Zr", 0.1186, 0.5493, 0.821], ["Zr", 0.9713, 0.2402, 0.6659], ["O", 0.8411, 0.3693, 0.6506], ["O", 0.245, 0.6761, 0.4902], ["O", 0.9336, 0.5158, 0.9408], ["O", 0.4771, 0.1935, 0.7452], ["O", 0.3115, 0.6439, 0.6365], ["O", 0.4101, 0.414, 0.6301], ["O", 0.8324, 0.1635, 0.6901], ["O", 0.2168, 0.3481, 0.7469], ["O", 0.9284, 0.9543, 0.7194], ["O", 0.2723, 0.3393, 0.5638], ["O", 0.1471, 0.5588, 0.752], ["O", 0.8948, 0.3258, 0.8988], ["O", 0.8999, 0.122, 0.8576], ["O", 0.3504, 0.8029, 0.9655], ["P", 0.6329, 0.8533, 0.7551], ["O", 0.4099, 0.6751, 0.55], ["O", 0.311, 0.0626, 0.939], ["O", 0.9888, 0.6643, 0.8136], ["O", 0.5035, 0.0325, 0.8672], ["O", 0.8822, 0.9831, 0.5567], ["O", 0.7416, 0.2754, 0.5079], ["O", 0.3335, 0.56, 0.9424], ["O", 0.6164, 0.1955, 0.9792], ["O", 0.4967, 0.6267, 0.4752], ["O", 0.2746, 0.8833, 0.8728], ["O", 0.6181, 0.3485, 0.6545], ["O", 0.5882, 0.5416, 0.5393], ["Zr", 0.3079, 0.0677, 0.8778], ["O", 0.4366, 0.2264, 0.6691], ["O", 0.7367, 0.1325, 0.5801], ["P", 0.4011, 0.4496, 0.787], ["O", 0.7214, 0.9989, 0.8845], ["O", 0.1594, 0.0661, 0.5692], ["Zr", 0.3298, 0.2002, 0.7873], ["O", 0.4999, 0.6573, 0.6779], ["O", 0.0824, 0.8557, 0.5837], ["O", 0.1185, 0.9135, 0.513], ["O", 0.6379, 0.7402, 0.6051], ["O", 0.5924, 0.0798, 0.6876], ["O", 0.6298, 0.2075, 0.8911], ["Zr", 0.2396, 0.7058, 0.9361], ["P", 0.6196, 0.0912, 0.8688], ["O", 0.0989, 0.3201, 0.6181], ["O", 0.3567, 0.2181, 0.8455], ["O", 0.4996, 0.8586, 0.7598], ["P", 0.8494, 0.3637, 0.5141], ["O", 0.4308, 0.7441, 0.8497], ["O", 0.8111, 0.9818, 0.6324], ["Zr", 0.8482, 0.7466, 0.8324], ["Zr", 0.319, 0.9038, 0.7492], ["Zr", 0.518, 0.509, 0.9421], ["O", 0.1371, 0.1844, 0.7816], ["O", 0.7136, 0.5143, 0.6931], ["O", 0.7134, 0.5267, 0.6175]]}, "definitions": "The barrier for holes is the channel's valence edge less the insulator's, and that for electrons is the insulator's conduction edge less the channel's. By our own rule, the glass's valence edge passes over one filled level for every 20 anions, which in oxides usually puts it 0.2 to 0.7 eV under the highest, and with nitrogen can put it further. Its conduction edge passes over up to as many empty levels that are spread over fewer than ten atoms.", "run_times": ["r²SCAN and HSE06 on the channel's crystal in our DFT code (8 atoms): 46 s on 16 vCPUs (Intel Xeon).", "melt, quench and vibrations of the glass with PET-MAD, 6 runs (104 atoms): 822 to 900 s each on 4 vCPUs (Intel Xeon).", "r²SCAN relaxation of the glass in our DFT code, 6 runs (104 atoms): 122 to 902 s each on 16 vCPUs (AMD EPYC, Intel Xeon).", "levels of the glass in our DFT code, once with HSE06 and twice with dielectric-dependent PBE0, 6 runs (104 atoms): 188 to 591 s each on 16 vCPUs (AMD EPYC, Intel Xeon).", "melt and quench of the insulator on the channel with PET-MAD, 10 runs (230 atoms): 764 to 1,260 s each on 16 vCPUs (AMD EPYC).", "r²SCAN relaxation of the stack in our DFT code, 10 runs (230 atoms): 311 to 726 s each on 16 vCPUs (AMD EPYC, Intel Xeon)."]}